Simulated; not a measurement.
{"formula": "Ba2SiS4", "space_group": "P2_1/m", "property": "Seebeck coefficient against doping and temperature", "of": {"carriers": "holes"}, "method": {"name": "Boltzmann equation at a constant relaxation time, on HSE06's bands with spin–orbit coupling, as our own script fitted them to its levels and r²SCAN's", "program": "The DFT code and BoltzTraP2 26.3.1", "known_error": "In our only tests with gaps over 1 eV in r²SCAN, on three oxides and TiCoSb, whose gaps reach 2.2 eV, it fell short of all 14 measured coefficients, typically by a third. Our checks add no k-points between the lines that a note describes, so a value can occasionally be off by several times what they show, above all where many bands cross near an edge, as in a supercell."}, "notes": ["Each mass is that of one parabolic band with as many holes and the same conductivity or Seebeck coefficient.", "While one sign of carrier conducts, the coefficient depends on how the relaxation time changes with energy, and not on its length. The second set of values has scattering in proportion to the density of states, which in doped crystals missed measurements by more, nearly always falling short, and sometimes had the wrong sign.", "The highest power factor is sought among the dopings of 10¹⁷ to 10²¹ per cm³ that give the coefficient the carriers' own sign, and leave the Fermi level within 0.5 eV of the gap.", "Doping only moves the Fermi level in the static crystal's bands, which is crude at 10²¹ per cm³. Phonon drag and polarons are left out, and whether the crystal can be so doped or so heated isn't calculated.", "The remaining notes are on the crystal's structure and ground state.", "The gap in r²SCAN+rVV10 is typically 20 to 30% too narrow, by our tests."], "caution": "Some of these results are doubtful; see the notes after them.", "values": {"net_doping_per_cm3": [1e+18, 1e+19, 1e+20, 1e+21], "seebeck_coefficient_microvolt_per_K": {"300 K": [614, 416, 222, 58], "600 K": [692, 494, 297, 119], "900 K": [744, 546, 348, 162]}, "seebeck_coefficient_with_scattering_by_density_of_states_microvolt_per_K": {"300 K": [564, 367, 182, 19], "600 K": [644, 446, 249, 62], "900 K": [690, 491, 294, 102]}, "seebeck_coefficient_by_axis_microvolt_per_K": {"best conducting": {"300 K": [616, 418, 224, 55], "600 K": [689, 491, 294, 112], "900 K": [737, 538, 341, 152]}, "second": {"300 K": [596, 398, 203, 98], "600 K": [712, 514, 321, 174], "900 K": [788, 590, 395, 216]}, "third": {"300 K": [null, null, null, null], "600 K": [null, null, null, null], "900 K": [null, null, null, null]}}, "conductivity_over_relaxation_time_1e18_per_ohm_m_s": {"300 K": [0.032, 0.32, 3.1, 23], "600 K": [0.025, 0.25, 2.4, 19], "900 K": [0.019, 0.19, 1.8, 16]}, "conductivity_over_relaxation_time_by_axis_1e18_per_ohm_m_s": {"best conducting": {"300 K": [0.088, 0.88, 8.6, 65], "600 K": [0.069, 0.69, 6.7, 52], "900 K": [0.051, 0.51, 5.0, 41]}, "second": {"300 K": [0.0056, 0.055, 0.52, 3.2], "600 K": [0.0042, 0.042, 0.41, 3.7], "900 K": [0.0038, 0.037, 0.37, 3.6]}, "third": {"300 K": [null, null, null, null], "600 K": [null, null, null, null], "900 K": [null, null, null, null]}}, "fermi_level_below_the_valence_band_top_eV": {"300 K": [-0.12, -0.06, 0.01, 0.12], "600 K": [-0.3, -0.18, -0.06, 0.1], "900 K": [-0.51, -0.33, -0.15, 0.06]}, "conductivity_mass_in_electron_masses": {"300 K": [0.89, 0.89, 0.92, 1.2], "600 K": [1.1, 1.1, 1.2, 1.5], "900 K": [1.5, 1.5, 1.5, 1.8]}, "seebeck_mass_in_electron_masses": {"300 K": [2.5, 2.5, 2.5, 2.0], "600 K": [2.3, 2.3, 2.3, 2.2], "900 K": [2.3, 2.3, 2.3, 2.3]}, "highest_power_factor_over_relaxation_time_1e10_W_per_m_K2_s": {"300 K": 17, "600 K": 30, "900 K": 41}, "doping_at_that_power_factor_per_cm3": {"300 K": 2e+20, "600 K": 5e+20, "900 K": 8e+20}, "seebeck_coefficient_at_that_power_factor_microvolt_per_K": {"300 K": 167, "600 K": 173, "900 K": 176}, "gap_of_these_bands_eV": 4.11}, "structure": {"cell": {"a": 6.594, "b": 6.724, "c": 8.898, "beta": 109.3}, "sites": [["Ba", "2e", 0.2066, 0.25, 0.0381], ["Ba", "2e", 0.3025, 0.25, 0.5825], ["Si", "2e", 0.8028, 0.25, 0.2172], ["S", "2e", 0.59, 0.25, 0.3522], ["S", "2e", 0.6514, 0.25, 0.9636], ["S", "4f", -0.007, 0.4993, 0.722]], "relaxed_in": "r²SCAN+rVV10", "starting_structure": "a calculated one from the Alexandria database"}, "ground_state": {"method": "r²SCAN+rVV10", "program": "dft", "energy_above_hull_meV_per_atom": 0, "magnetic_order": "none"}, "notes_on_the_results": {"notes": ["The bands are r²SCAN's, corrected by a fit to HSE06's own levels at 40 k-points. Near the edges the fit misses a point that is left out of it by about 3 meV, on average.", "The bands have a gap of 4.11 eV, against a gap of 3.55 eV in r²SCAN with spin–orbit coupling.", "Within 0.3 eV of their top, the valence bands have maxima at Γ (one valley), at the zone-boundary point k = (0, 0, 0.5) (one valley, 0.10 eV lower) and at the zone-boundary point k = (0, 0.5, 0) (one valley, 0.27 eV lower). Here k is in the reciprocal axes of the conventional cell. Valleys with a barrier of under 15 meV between them count as one. Where two bands cross, the interpolation can make the crossing look like a valley.", "The sums count the calculated bands' states within 1.2 eV of the band edges, with BoltzTraP2's limit on the Fermi function's argument (fd._FD_XMAX) set to 60. For the second set, our script finds the mean squared velocity at each energy in bins of 0.005 meV, on up to eight randomly shifted k-meshes.", "BoltzTraP2 interpolated the bands from 2,756 k-points that symmetry leaves distinct, and misses further points near the edges by about 1 meV. The crystal's lattice planes lie up to 8.4 Å apart, so each k-point near a band edge was put on a line of 16 across the zone, at right angles to those planes. As a check, the sums were repeated with lines of half as many, and with a Fourier series that is smoother from one line to the next, each time with other random shifts. That changes the given tables of Seebeck coefficients and conductivities by 5% or less, with a coefficient's size taken as at least 86 μV/K and at most 500. Any that it changes by over 5%, or doesn't give, is null, as is an axis's coefficient wherever its conductivity is. So is any mass or power factor that rests on one, or itself changes by over 10%, or whose best doping isn't settled. The values along an axis are null wherever it conducts under 2% as well as the best, since the fit's errors of a few meV can exceed the bands' own dispersion along it.", "The values without an axis are for grains of all orientations side by side. In so low a symmetry the axes are the conductivity's principal ones, which are found anew at each doping and temperature. It can conduct under 5% as well along the second and along the third as it does at best, so the coefficient there is of little use."]}, "run_times": {"this_property": ["r²SCAN single point, 2 runs (14 atoms): 9 s (24 k-points) and 10 s (96 k-points) on 4 vCPUs (AMD EPYC).", "r²SCAN single point with band energies (14 atoms, 24 k-points, bands at 85 k-points): 13 s on 16 vCPUs (AMD EPYC).", "r²SCAN single point with band energies, 2 runs (14 atoms, 24 k-points): 16 s (bands at 30 k-points) and 17 s (bands at 33 k-points) on 4 vCPUs (AMD EPYC).", "r²SCAN+SOC single point with band energies, 7 runs (14 atoms, 24 k-points): from 14 s (bands at 6 k-points) to 2.1 min (bands at 69 k-points) on 16 vCPUs (Intel Xeon), summing to 7.5 min.", "Gaussian-process model of a hybrid's correction to the bands, 3 runs: 4 to 5 s each on 4 vCPUs (AMD EPYC), summing to 13 s.", "HSE06+SOC single point with band energies, 2 runs (14 atoms, 12 k-points, light settings): 2.7 min (bands at 15 k-points) and 3.2 min (bands at 19 k-points) on 16 vCPUs (Intel Xeon).", "r²SCAN+SOC single point with band energies, 18 runs (14 atoms, 24 k-points): from 70 s (bands at 132 k-points) to 4.6 min (bands at 133 k-points) on 16 vCPUs (Intel Xeon), summing to 37 min.", "BoltzTraP2, band interpolation and Boltzmann transport, 3 runs (14 atoms, 17 bands): from 32 s (1,388 irreducible k-points) to 76 s (2,756 irreducible k-points) on 4 vCPUs (AMD EPYC), summing to 2.8 min.", "BoltzTraP2, band interpolation and search for valleys (14 atoms, 17 bands, 377 irreducible k-points): 5 s on 4 vCPUs (AMD EPYC).", "Together these used 14 vCPU-hours."]}}